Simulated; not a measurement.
{"formula": "CuPtCrO6", "space_group": "C2/c", "property": "relaxed structure and formation energy", "method": {"name": "r²SCAN+U (U = 3 eV on Cu and 1 eV on Cr)", "program": "our DFT code", "known_error": "On oxides, oxysalts and halides of mono- and divalent Cu in our tests, each left out of the fit of its elements' energies, it missed measured formation enthalpies by 0.02 eV per atom on average. Its competing phases and elements may have used any of our builds. Put on one zero, their energies agreed within 0.13 meV per atom in nine of ten, but about one magnetic run in fifty ended in another state."}, "notes": ["A learned potential took the relaxation's first steps, and DFT finished it. No distortion of lower symmetry was looked for, except any that an order of spins or orbitals brings, so the crystal may be unstable against one.", "The values with spin–orbit coupling rest on a further run, with no atom moved and the spins started along c. All the others leave it out. In our tests on six compounds, our DFT code and VASP differed by 0.01 eV per atom on average in the coupling's effect on the formation energy.", "The hull is built from a list of measured and predicted phases of these elements, in the same method. Most of those were relaxed by a learned potential and then loosely by DFT, which in a few left the potential's cell as it was.", "The energies of the metals with a U, and of O₂, F₂ and Cl₂, each have a shift that is fitted to measured formation enthalpies.", "The states at the Fermi level are averaged over about 0.1 eV.", "A label such as O1 counts that element's sites, in the structure's order.", "The formation energy is relative to Cu's fitted energy, fcc Pt, Cr's fitted energy and O₂'s fitted energy.", "Our list of phases has no other structure of this formula, so none was compared.", "r²SCAN+U can choose the wrong magnetic order, or give one to a crystal that really has none.", "With a U, an order of the d orbitals can distort a crystal far more than it really does."], "caution": "Some of these results are doubtful; see the notes after them.", "values": {"formation_energy_eV_per_atom": -0.974, "energy_above_hull_meV_per_atom": 175, "band_gap_eV": 0.0, "states_at_fermi_level_per_eV_per_atom": 0.44, "unenhanced_sommerfeld_coefficient_mJ_per_K2_per_mol_of_atoms": 1.03, "density_g_per_cm3": 7.36, "volume_Å3_per_atom": 10.2, "magnetic_order": "ferrimagnetic", "kind_of_order_is_decided_in_this_method": true, "net_moment_μB_per_formula_unit": 1.0, "formation_energy_with_spin_orbit_eV_per_atom": -0.986, "band_gap_with_spin_orbit_eV": 0.0, "states_at_fermi_level_with_spin_orbit_per_eV_per_atom": 0.46, "dimensions_of_bonding": 3, "is_polar": false, "nearest_neighbours_Å": {"Cr–O": 1.88, "Pt–O": 1.95, "Cu–O": 1.99}, "neighbours": {"Cu": "6 O (2 at 1.99, 2 at 2.01 and 2 at 2.20 Å) [CuO₆ octahedron, uneven bonds, angles 84 to 96°]", "Pt": "6 O (2 at 1.95 and 4 at 1.97 Å) [PtO₆ octahedron, angles 81 to 96°]", "Cr": "6 O (4 at 1.88 and 2 at 1.91 Å) [CrO₆ octahedron, angles 85 to 94°]", "O1": "1 Cr at 1.88 Å, 1 Pt at 1.95 Å (Cr–O–Pt 97°) and 1 Cu at 2.20 Å", "O2": "1 Cr at 1.88 Å, 1 Pt at 1.97 Å and 1 Cu at 2.01 Å", "O3": "1 Cr at 1.91 Å, 1 Pt at 1.97 Å and 1 Cu at 1.99 Å"}, "shortest_distances_of_other_pairs_Å": {"Pt–Cr": 2.86, "Cu–Pt": 3.53, "Cu–Cr": 3.53}, "lowest_mixture_of_other_formulas": [{"formula": "CuCrO4", "space_group": "C2/c", "share_of_atoms": 0.667, "formation_energy_eV_per_atom": -1.362, "structure_is_from": "our own calculations"}, {"formula": "PtO2", "space_group": "Pnnm", "share_of_atoms": 0.333, "formation_energy_eV_per_atom": -0.724, "structure_is_from": "the Materials Project"}], "energy_above_that_mixture_meV_per_atom": 175}, "structure": {"cell": {"a": 5.085, "b": 8.504, "c": 8.499, "beta": 92.91}, "sites": [["Cu", "4a", 0, 0, 0], ["Pt", "4e", 0, 0.3314, 0.25], ["Cr", "4e", 0, 0.6675, 0.25], ["O", "8f", 0.1337, 0.4946, 0.6271], ["O", "8f", 0.1595, 0.1783, 0.6284], ["O", "8f", 0.1758, 0.1699, 0.1267]], "relaxed_in": "r²SCAN+U (U = 3 eV on Cu and 1 eV on Cr)", "before_relaxation": {"source": "a calculated one from the Alexandria database", "space_group": "P-31c", "cell": {"a": 5.078, "c": 8.54}, "sites": [["Cu", "2b", 0, 0, 0], ["Pt", "2c", "1/3", "2/3", 0.25], ["Cr", "2d", "2/3", "1/3", 0.25], ["O", "12i", 0.0065, 0.3529, 0.6246]]}}, "notes_on_the_results": {"notes": ["The crystal's relaxation began in space group P-31c with 18 atoms in the primitive cell, and didn't keep that symmetry.", "Through its 6 O, Cu shares corners with 6 Pt and 6 Cr. Through its 6 O, Pt shares edges with 3 Cr, and corners with 6 Cu. Through its 6 O, Cr shares edges with 3 Pt, and corners with 6 Cu.", "Occupations of the d shells' natural orbitals, out of 1 for each spin, with U = 1 eV on Cr and 3 eV on Cu: Cu, majority 1.00, 0.99 × 4 and minority 0.99 × 3, 0.88, 0.39; Cr, majority 0.84, 0.82, 0.65, 0.42, 0.40 and minority 0.33, 0.32, 0.16, 0.15, 0.14.", "The electrons with a U may settle in several states, and this is the lowest that a search found in this cell. The orbitals with a U have less symmetry than the starting structure, and the atoms were free to follow.", "The crystal comes out as a metal with its U, which suits insulators: a U favours moments, and an order of charges or orbitals that would open a gap can be missed."]}, "run_times": {"relaxation_and_ground_state": ["The learned potential PET-OMat, first guess at the structure, which DFT may not use (18 atoms): 11 s on 4 vCPUs (Intel Xeon).", "Our DFT code, r²SCAN+U single point, 3 runs (18 atoms, 75 k-points, spin-polarised): 31 to 95 s each on 4 vCPUs, summing to 2.8 min.", "Our DFT code, r²SCAN+U single point, 2 runs (18 atoms, 168 k-points, spin-polarised, light settings): 17 to 29 s each on 16 vCPUs (AMD EPYC).", "Our DFT code, r²SCAN+U search for the lowest filling of the orbitals, 3 runs (18 atoms, 18 k-points, spin-polarised, light settings): 20 s to 3.1 min each on 4 vCPUs, summing to 4.5 min.", "Our DFT code, r²SCAN+U single point, 13 runs (18 atoms): from 11 s (30 k-points, spin-polarised, light settings) to 59 s (75 k-points, spin-polarised) on 4 vCPUs, summing to 5.9 min.", "Our DFT code, r²SCAN+U single point, 30 runs (spin-polarised): from 9 s (18 atoms, 147 k-points, light settings) to 93 s (18 atoms, 500 k-points) on 16 vCPUs, summing to 12 min.", "Our DFT code, r²SCAN+U relaxation, 8 runs: from 21 s (18 atoms, 216 k-points, 12 steps) to 3.7 min (18 atoms, 216 k-points, spin-polarised, 14 steps) on 16 vCPUs, summing to 11 min.", "Our DFT code, r²SCAN+U single point with band energies, 3 runs (18 atoms, 500 k-points, spin-polarised): from 24 s (bands at 34 k-points) to 91 s (bands at 358 k-points) on 16 vCPUs, summing to 2.5 min.", "Our DFT code, r²SCAN+U single point with density of states (18 atoms, 108 k-points, 864-point k-mesh for the density of states, spin-polarised): 63 s on 16 vCPUs (Intel Xeon).", "Our DFT code, r²SCAN+U+SOC single point with density of states (18 atoms, 108 k-points, 864-point k-mesh for the density of states): 2.8 min on 16 vCPUs (Intel Xeon).", "Together these used 8.8 vCPU-hours."]}}